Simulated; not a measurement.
{"formula": "PuH2CP2O6", "space_group": "C2/m", "property": "phonon spectrum", "method": {"name": "harmonic phonons by finite displacements in r²SCAN", "program": "The DFT code for the forces and phonopy 4.13 for the interpolation, with our own scripts for the force constants and sums", "known_error": "In our tests of r²SCAN on magnetic insulators, mostly with a U, the highest optical frequency at Γ, without any longitudinal shift, was typically 1% from the measured one and at worst 35% (17 crystals), and the entropy, which lacks the spins' part, up to 22% too low (4)."}, "notes": ["The force constants are from frozen waves at 8 distinct wavevectors, on a superlattice that is at least 10 Å across.", "Its magnetic state has less symmetry than its space group, as has any distortion that comes with it, which can split modes, and where it makes two kinds of one named point, the softer is listed.", "The LO–TO splitting is from Born charges and ε∞ found by perturbation theory with PBEsol+U, on the crystal as relaxed in PBEsol+U, with a U of 4 eV on Pu, so the longitudinal modes and the highest frequency are less sure than the rest.", "The optical frequencies at Γ are without the shift of the longitudinal modes.", "The sums over the modes are given whether or not the crystal survives to each temperature, and leave out anharmonicity, thermal expansion and the spins' part.", "An instability between the calculated wavevectors could be missed, as could a weak one to a uniform strain.", "The Debye temperature is that of a Debye spectrum with the same mean frequency, and can lie far from the usual one, which rests on the sound waves.", "The dispersion's lines are in the reciprocal axes of the conventional cell, and run from Γ up to the wave that doubles the primitive cell. A point with * is interpolated, which is least sure for the lowest branches, and can make a real mode imaginary. At ζ = 0 the longitudinal modes have their shift for that direction. The moments make some equivalent directions unlike. Each line is only one of those, and its indices don't say which.", "Wavevectors q are in the reciprocal axes of the conventional cell. After ≡ comes the shortest equivalent one.", "The vibrations are calculated without spin–orbit coupling, which can shift them with such heavy atoms.", "We haven't tested the vibrations of any compound of Np, Pu, Am or Cm against measurement.", "The remaining notes are on the crystal's structure and ground state.", "A partly filled 5f shell has several states in r²SCAN, and a calculation can end in one that is up to 0.1 eV per atom above the lowest, with another gap and another ranking of the magnetic orders.", "r²SCAN puts the filled 5f levels of plutonium too high and the empty ones too low, so the real gap may be much wider than r²SCAN's, as it was by 1.5 to 2 eV in our tests of three dioxides.", "r²SCAN can choose the wrong magnetic order, or give one to a crystal that really has none."], "caution": "The crystal's structure or ground state is in some doubt; see the notes after the results.", "structure": {"cell": {"a": 8.258, "b": 13.754, "c": 5.399, "beta": 113.79}, "sites": [["Pu", "4g", 0, 0.2305, 0], ["H", "4i", 0.0942, 0, 0.7581], ["H", "4i", 0.3181, 0, 0.9844], ["C", "4i", 0.2296, 0, 0.7691], ["P", "8j", 0.2429, 0.3846, 0.3641], ["O", "8j", 0.0482, 0.3602, 0.2862], ["O", "8j", 0.1434, 0.12, 0.3329], ["O", "8j", 0.2015, 0.1922, 0.7982]], "relaxed_in": "r²SCAN", "starting_structure": "a calculated one from the Materials Project"}, "values": {"has_imaginary_modes": false, "highest_frequency_cm-1": 3083, "optical_frequencies_at_gamma_cm-1": [78, 87, 105, 118, 122, 130, 138, 146, 159, 178, 185, 195, 199, 216, 232, 232, 246, 249, 269, 270, 285, 299, 304, 327, 334, 352, 366, 376, 398, 430, 459, 466, 469, 478, 499, 500, 514, 548, 586, 612, 646, 716, 728, 778, 791, 836, 845, 946, 952, 953, 989, 990, 999, 1027, 1034, 1051, 1064, 1074, 1084, 1116, 1181, 1211, 1211, 1398, 1420, 3025, 3027, 3081, 3082], "highest_longitudinal_frequency_at_gamma_cm-1": 3083, "frequencies_at_zone_boundary_cm-1": {"q = (1, 0, 0) ≡ (0, 1, 0)": [35, 46, 84, 92, 99, 114, 118, 122, 139, 146, 152, 161, 176, 185, 188, 208, 210, 217, 218, 236, 265, 269, 275, 281, 300, 311, 332, 344, 351, 358, 371, 397, 434, 450, 460, 477, 478, 497, 516, 529, 550, 606, 618, 658, 722, 725, 778, 790, 839, 849, 929, 982, 983, 985, 987, 1010, 1031, 1036, 1048, 1056, 1063, 1116, 1134, 1154, 1210, 1228, 1398, 1420, 3025, 3027, 3081, 3082], "q = (1/2, 1/2, 0)": [47, 61, 66, 75, 88, 88, 113, 135, 135, 150, 151, 166, 171, 188, 190, 209, 215, 231, 236, 246, 247, 266, 275, 277, 306, 308, 327, 334, 362, 366, 388, 392, 442, 442, 456, 490, 494, 496, 503, 517, 546, 596, 626, 641, 720, 725, 783, 787, 841, 843, 940, 961, 979, 981, 992, 995, 1028, 1032, 1049, 1063, 1106, 1106, 1152, 1157, 1216, 1218, 1405, 1413, 3026, 3026, 3081, 3082], "q = (1/2, 1/2, 1/2)": [55, 79, 85, 87, 100, 108, 122, 132, 144, 152, 156, 161, 177, 182, 192, 201, 218, 227, 244, 251, 252, 255, 273, 274, 302, 302, 328, 330, 360, 366, 378, 388, 439, 450, 459, 482, 491, 501, 502, 514, 557, 578, 621, 633, 721, 727, 778, 788, 839, 844, 938, 940, 977, 987, 996, 1024, 1034, 1039, 1052, 1073, 1109, 1113, 1121, 1168, 1212, 1218, 1398, 1418, 3026, 3027, 3081, 3082], "q = (1, 0, 1/2) ≡ (0, 1, 1/2)": [69, 73, 74, 78, 78, 128, 134, 146, 148, 158, 160, 167, 178, 178, 188, 198, 217, 235, 236, 245, 251, 253, 260, 280, 281, 314, 318, 338, 358, 374, 378, 401, 431, 459, 461, 483, 486, 491, 500, 522, 550, 568, 628, 638, 723, 723, 783, 784, 841, 843, 930, 954, 986, 992, 996, 1001, 1033, 1046, 1046, 1079, 1086, 1106, 1137, 1162, 1209, 1238, 1405, 1409, 3026, 3026, 3082, 3082], "q = (0, 0, 1/2)": [70, 75, 79, 79, 94, 119, 127, 138, 151, 152, 159, 165, 172, 179, 184, 202, 214, 231, 253, 254, 258, 259, 270, 285, 292, 298, 328, 330, 344, 358, 378, 398, 434, 446, 456, 482, 500, 504, 508, 511, 557, 596, 621, 621, 718, 729, 783, 784, 839, 843, 934, 951, 961, 993, 1011, 1022, 1027, 1034, 1051, 1060, 1075, 1132, 1139, 1198, 1210, 1214, 1405, 1409, 3026, 3026, 3082, 3082]}, "dispersion_cm-1": {"(ζ, 0, 0)": {"ζ = 0": [0, 0, 0, 78, 87, 105, 118, 122, 130, 146, 159, 159, 178, 187, 199, 216, 218, 232, 234, 248, 249, 269, 271, 285, 299, 304, 327, 334, 352, 376, 387, 399, 432, 459, 466, 477, 489, 500, 500, 514, 548, 586, 620, 646, 719, 728, 780, 791, 836, 845, 946, 952, 965, 989, 990, 999, 1028, 1034, 1051, 1070, 1084, 1116, 1149, 1182, 1211, 1211, 1399, 1420, 3025, 3027, 3081, 3083], "ζ = 1/2*": [56, 62, 69, 73, 84, 91, 115, 130, 137, 143, 151, 165, 182, 187, 198, 203, 212, 229, 234, 242, 253, 269, 271, 280, 302, 316, 324, 334, 355, 374, 385, 391, 439, 451, 455, 486, 491, 500, 504, 515, 546, 593, 625, 643, 721, 726, 783, 787, 838, 845, 938, 969, 972, 987, 988, 996, 1028, 1029, 1049, 1073, 1080, 1136, 1141, 1158, 1211, 1220, 1405, 1413, 3026, 3026, 3081, 3082], "ζ = 1": [35, 46, 84, 92, 99, 114, 118, 122, 139, 146, 152, 161, 176, 185, 188, 208, 210, 217, 218, 236, 265, 269, 275, 281, 300, 311, 332, 344, 351, 358, 371, 397, 434, 450, 460, 477, 478, 497, 516, 529, 550, 606, 618, 658, 722, 725, 778, 790, 839, 849, 929, 982, 983, 985, 987, 1010, 1031, 1036, 1048, 1056, 1063, 1116, 1134, 1154, 1210, 1228, 1398, 1420, 3025, 3027, 3081, 3082]}, "(0, ζ, 0)": {"ζ = 0": [0, 0, 0, 78, 87, 105, 118, 123, 130, 138, 146, 159, 178, 185, 195, 199, 216, 232, 239, 249, 251, 271, 273, 292, 299, 312, 327, 334, 352, 366, 376, 399, 430, 459, 466, 469, 485, 500, 514, 514, 548, 612, 628, 646, 716, 728, 778, 791, 845, 846, 952, 952, 975, 990, 999, 1009, 1028, 1034, 1051, 1064, 1074, 1084, 1116, 1182, 1211, 1228, 1398, 1420, 3025, 3027, 3081, 3082], "ζ = 1/2*": [23, 30, 64, 86, 89, 107, 117, 119, 138, 140, 150, 161, 184, 186, 193, 194, 215, 220, 233, 242, 257, 269, 275, 285, 302, 310, 329, 340, 352, 368, 370, 397, 431, 453, 463, 473, 490, 492, 513, 524, 549, 615, 616, 653, 719, 727, 778, 790, 842, 847, 936, 970, 978, 988, 995, 1009, 1029, 1035, 1052, 1056, 1067, 1107, 1116, 1173, 1211, 1228, 1398, 1420, 3025, 3027, 3081, 3082], "ζ = 1": [35, 46, 84, 92, 99, 114, 118, 122, 139, 146, 152, 161, 176, 185, 188, 208, 210, 217, 218, 236, 265, 269, 275, 281, 300, 311, 332, 344, 351, 358, 371, 397, 434, 450, 460, 477, 478, 497, 516, 529, 550, 606, 618, 658, 722, 725, 778, 790, 839, 849, 929, 982, 983, 985, 987, 1010, 1031, 1036, 1048, 1056, 1063, 1116, 1134, 1154, 1210, 1228, 1398, 1420, 3025, 3027, 3081, 3082]}, "(0, 0, ζ)": {"ζ = 0": [0, 0, 0, 78, 87, 105, 119, 122, 130, 138, 146, 159, 178, 189, 199, 216, 224, 232, 235, 249, 251, 271, 274, 288, 299, 304, 332, 334, 352, 376, 381, 399, 433, 459, 466, 478, 496, 500, 500, 514, 548, 586, 614, 646, 716, 728, 779, 791, 836, 845, 946, 952, 958, 989, 990, 999, 1034, 1038, 1051, 1070, 1084, 1116, 1178, 1189, 1211, 1211, 1399, 1420, 3025, 3027, 3081, 3082], "ζ = 1/4*": [43, 45, 69, 80, 91, 113, 128, 132, 134, 144, 147, 159, 176, 186, 192, 216, 217, 230, 232, 253, 255, 272, 273, 291, 294, 297, 328, 334, 348, 374, 382, 391, 433, 451, 461, 481, 498, 503, 504, 512, 557, 587, 615, 636, 717, 729, 779, 789, 837, 844, 939, 954, 960, 992, 995, 1013, 1028, 1037, 1050, 1069, 1079, 1121, 1162, 1193, 1210, 1213, 1400, 1416, 3025, 3027, 3081, 3082], "ζ = 1/2": [70, 75, 79, 79, 94, 119, 127, 138, 151, 152, 159, 165, 172, 179, 184, 202, 214, 231, 253, 254, 258, 259, 270, 285, 292, 298, 328, 330, 344, 358, 378, 398, 434, 446, 456, 482, 500, 504, 508, 511, 557, 596, 621, 621, 718, 729, 783, 784, 839, 843, 934, 951, 961, 993, 1011, 1022, 1027, 1034, 1051, 1060, 1075, 1132, 1139, 1198, 1210, 1214, 1405, 1409, 3026, 3026, 3082, 3082]}}, "density_of_states": {"bin_width_cm-1": 200, "percent_of_modes": [21, 23, 14, 9, 10, 12, 3, 2, 0, 0, 0, 0, 0, 0, 0, 6]}, "mean_frequency_cm-1": 692, "mean_frequency_by_element_cm-1": {"Pu": 120, "H": 1626, "C": 779, "P": 605, "O": 490}, "debye_temperature_of_the_mean_frequency_K": 1327, "widest_gap_cm-1": 1605, "branch_groups": [{"branches": 32, "range_cm-1": [0, 401], "kinetic_energy_percent": {"O": 59, "Pu": 19, "P": 14}}, {"branches": 8, "range_cm-1": [430, 529], "kinetic_energy_percent": {"O": 71, "P": 18}}, {"branches": 1, "range_cm-1": [543, 558], "kinetic_energy_percent": {"O": 72, "P": 25}}, {"branches": 3, "range_cm-1": [568, 658], "kinetic_energy_percent": {"O": 66, "P": 26}}, {"branches": 2, "range_cm-1": [716, 729], "kinetic_energy_percent": {"C": 41, "P": 28, "O": 25}}, {"branches": 2, "range_cm-1": [777, 791], "kinetic_energy_percent": {"H": 45, "C": 40, "O": 11}}, {"branches": 2, "range_cm-1": [836, 849], "kinetic_energy_percent": {"C": 43, "H": 32, "P": 18}}, {"branches": 14, "range_cm-1": [929, 1198], "kinetic_energy_percent": {"O": 57, "P": 28, "H": 15}}, {"branches": 2, "range_cm-1": [1209, 1238], "kinetic_energy_percent": {"H": 57, "C": 34}}, {"branches": 2, "range_cm-1": [1398, 1420], "kinetic_energy_percent": {"H": 93}}, {"branches": 2, "range_cm-1": [3025, 3027], "kinetic_energy_percent": {"H": 95}}, {"branches": 2, "range_cm-1": [3081, 3083], "kinetic_energy_percent": {"H": 91}}], "zero_point_energy_meV_per_atom": 128.6, "vibrational_free_energy_meV_per_atom": {"50 K": 128, "100 K": 127, "200 K": 120, "298 K": 108, "600 K": 43, "1000 K": -91}, "vibrational_entropy_J_per_K_mol_atoms": {"50 K": 1.1, "100 K": 3.9, "200 K": 9.6, "298 K": 14.5, "600 K": 26.5, "1000 K": 37.2}, "isochoric_heat_capacity_J_per_K_mol_atoms": {"50 K": 2.3, "100 K": 5.8, "200 K": 10.8, "298 K": 14.2, "600 K": 19.7, "1000 K": 22.2}, "isochoric_specific_heat_at_298_K_J_per_g_K": 0.409, "mean_on_site_force_constant_N_per_m": {"Pu": 307, "H": 217, "C": 695, "P": 910, "O": 323}, "rms_displacement_along_one_axis_at_298_K_Å": {"Pu": 0.073, "H": 0.165, "C": 0.092, "P": 0.077, "O": 0.1}, "rms_displacement_along_one_axis_at_0_K_Å": {"Pu": 0.028, "H": 0.134, "C": 0.058, "P": 0.041, "O": 0.059}, "rms_displacement_by_axis_at_298_K_Å": {"Pu": {"a": 0.075, "b": 0.071, "c": 0.071}, "H": {"a": 0.178, "b": 0.151, "c": 0.163}, "C": {"a": 0.108, "b": 0.076, "c": 0.088}, "P": {"a": 0.086, "b": 0.071, "c": 0.076}, "O": {"a": 0.102, "b": 0.099, "c": 0.098}}}, "ground_state": {"method": "r²SCAN", "program": "dft", "energy_above_hull_meV_per_atom": 67, "magnetic_order": "ferromagnetic", "kind_of_order_is_decided_in_this_method": false}, "notes_on_the_results": {"notes": ["The zone's boundary is listed only where a wave doubles the cell. The softest mode there has 67% of its kinetic energy on Pu and 24% on O, and moves the atoms mostly along a.", "The forces are those of its calculated ferromagnetic order at 0 K.", "The remaining notes are on the crystal's structure and ground state.", "The ground state's moments on plutonium are the spins alone, without the orbital moments that spin–orbit coupling brings. The real moments on plutonium, and their order, may be quite different, or they may vanish.", "The magnetic order is undecided, since the lowest states are too close to rank with confidence.", "The gap depends on the order: in r²SCAN and on the same k-points, another state, with opposed spins and no net moment, has a gap that is 0.13 eV wider.", "A distortion to a lower symmetry strains the crystal by up to 1.0% and shifts atoms by up to 0.06 Å, which is averaged out in the structure that is given."]}, "run_times": {"this_property": ["r²SCAN single point, 334 runs (spin-polarised): from 89 s (24 atoms, 96 k-points) to 32 min (48 atoms, 48 k-points) on 16 vCPUs (AMD EPYC), summing to 39 h.", "PBEsol+U single point, 4 runs (spin-polarised): from 30 s (48 atoms, 18 k-points) to 3.4 min (48 atoms, 100 k-points) on 16 vCPUs (AMD EPYC), summing to 5.9 min.", "PBEsol+U search for the lowest filling of the orbitals (48 atoms, 8 k-points, spin-polarised, light settings): 5.7 min on 4 vCPUs (AMD EPYC).", "PBEsol+U relaxation (48 atoms, 18 k-points, spin-polarised, 8 steps): 4.8 min on 16 vCPUs (AMD EPYC).", "PBEsol+U single point with band energies, 3 runs (24 atoms, 175 k-points, spin-polarised): from 49 s (bands at 15 k-points) to 72 s (bands at 153 k-points) on 16 vCPUs (AMD EPYC), summing to 3.1 min.", "PBEsol+U DFPT permittivity and Born charges with their ground state (24 atoms, 60 k-points, spin-polarised): 8.6 min on 16 vCPUs (AMD EPYC).", "phonopy, phonon spectrum and thermal properties from given force constants (24 atoms): 45 s on 4 vCPUs (Intel Xeon).", "phonopy, phonon density of states from given force constants (24 atoms): 18 s on 4 vCPUs (Intel Xeon).", "phonopy, phonon dispersion from given force constants (24 atoms): 2 s on 4 vCPUs (Intel Xeon).", "Together these used 632 vCPU-hours."]}}